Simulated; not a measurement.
{"formula": "Ag2CdZn3Ga2S8", "space_group": "P1", "property": "point defect", "of": {"defect": "Si on Ga's site", "site": ["Ga", "1a", 0.985, 0.9879, 0.5137]}, "method": {"name": "HSE06 supercell at one k-point, with the atoms held where r²SCAN left them after a search in PBEsol, and corrected for its size", "program": "VASP 6.6.1, with our DFT code for the band gap and the permittivities, and pydefect 0.10.1 for the correction", "known_error": "Twenty donors' levels were 0.13 eV from measured ones on average, but the eight deeper than 0.1 eV were 0.3 off and the worst 1.2."}, "notes": ["Charges from +1 to −1 were calculated, in a supercell of 64 atoms whose images lie 12.2 Å apart. There, at one mean-value k-point, away from Γ, VASP relaxed eleven defect structures with PBEsol, and then, with r²SCAN, the best at each charge that the defect held. A relaxation stops, often at its first step in the second functional, once it is predicted to gain under 4 meV more in the first or 8 meV in the second, and that gain is counted. One that runs out of steps may have up to 50 meV left. The size correction (after Kumagai and Oba) uses a static permittivity of 8.6 to 9.0 by axis. Of two sites it is on the one that is lowest at a charge of +1, by 0.05 eV in PBEsol. Its other charges were started only there, and on another site its levels may differ.", "Only the nearest neighbours are listed, so longer bonds may be left out.", "The remaining notes are on the crystal's structure and ground state.", "r²SCAN puts Cu's and Ag's filled d levels too high, so such a compound's gap is typically 0.6 to 1.1 eV too narrow, and can close."], "caution": "Some of these results are doubtful; see the notes after them.", "values": {"host_band_gap_eV": 2.66, "stable_charges": [1, 0], "transition_levels": [{"charges": "+1/0", "above_valence_band_eV": 2.63, "below_conduction_band_eV": 0.04, "kind": "shallow donor"}]}, "structure": {"cell": {"a": 6.421, "b": 6.683, "c": 7.917, "alpha": 90.15, "beta": 90.03, "gamma": 89.86}, "sites": [["Ag", "1a", 0, 0, 0], ["Ag", "1a", 0.4882, 0.3203, 0.515], ["Cd", "1a", 0.9903, 0.4999, 0.2605], ["Zn", "1a", 0.4889, 0.8412, 0.2557], ["Zn", "1a", 0.4868, 0.833, 0.7584], ["Zn", "1a", 0.9888, 0.4995, 0.7581], ["Ga", "1a", 0.4896, 0.3445, 1.0032], ["Ga", "1a", 0.985, 0.9879, 0.5137], ["S", "1a", 0.3424, 0.9647, 0.5087], ["S", "1a", 0.3532, 0.5067, 0.775], ["S", "1a", 0.3851, 0.5047, 0.2431], ["S", "1a", 0.3915, 0.0129, 0.0058], ["S", "1a", 0.8438, 0.3524, 0.9934], ["S", "1a", 0.8523, 0.8547, 0.2726], ["S", "1a", 0.8528, 0.823, 0.7412], ["S", "1a", 0.8839, 0.3138, 0.5241]], "relaxed_in": "r²SCAN", "starting_structure": "a calculated one from the Materials Project"}, "ground_state": {"method": "r²SCAN", "program": "our DFT code", "energy_above_hull_meV_per_atom": 8, "magnetic_order": "none"}, "notes_on_the_results": {"notes": ["VASP then ran HSE06 on three of the defect's structures and on the perfect cell, with the atoms held. Those are the states that were stable in r²SCAN or might become so, and the hybrid hasn't tested any other charge. The valence-band top is the perfect cell's highest level, moved by r²SCAN's step from its k-point to the true top, and the gap of 2.7 eV is HSE06's by our DFT code.", "As the Fermi level rises through the gap, the defect's charge goes from +1 to 0. (+1/0) is shallow: no deeper state of its electron was found, and a hydrogen-like model with a calculated band mass of 0.2 free-electron masses binds it by roughly 0.035 eV. No negative state was found to be stable in the gap (though the crossing (+1/−1) lies only 0.22 eV inside the conduction band).", "Counting from the valence-band top, the study from r²SCAN's energies, in the same gap, has (+1/0) shallow, about 0.035 eV from the conduction-band bottom by a hydrogen-like model.", "At a charge of +1, it has 4 S at 2.14 to 2.17 Å, where Ga had 4 S at 2.27 to 2.30 Å.", "In HSE06 some of the charge is in a band at a charge of 0, so that state is left out.", "These further numbers aren't settled. A state at a charge of 0 isn't counted, since some of the charge is in a band. If it is counted, then by HSE06's own states, at +1, 0 and −1, (+1/0) lies 0.54 eV inside the conduction band. The energy of so spread an electron depends on the cell. At its one k-point, the perfect crystal's lowest empty level lies 0.86 eV above the conduction-band bottom, and the electron gains up to 0.10 eV by exchange with itself.", "A shallow level's depth isn't the hybrid's own, since the model takes its mass and permittivity from the study in r²SCAN. HSE06 often makes so wide a gap too narrow, by a few tenths of an eV or, in the widest, by over 2 eV, so levels may lie further from one edge or both than is given, and one just inside the true gap may be missed."]}, "run_times": {"this_property": ["Our DFT code, r²SCAN single point (16 atoms, 36 k-points): 23 s on 4 vCPUs (AMD EPYC).", "Our DFT code, HSE06 single point with band energies (16 atoms, 36 k-points, bands at 1 k-point): 5.1 min on 16 vCPUs (AMD EPYC).", "Our DFT code, r²SCAN single point with band energies (16 atoms, 60 k-points, bands at 4 k-points): 17 s on 16 vCPUs (AMD EPYC).", "Our DFT code, r²SCAN DFPT Γ-point phonons, permittivity and Born charges with their ground state (16 atoms, 48 k-points, further k-points of its own for the field's response): 3.4 min on 16 vCPUs (AMD EPYC).", "pydefect, finite-size charge corrections, 15 runs: 2 to 3 s each on 4 vCPUs, summing to 34 s.", "Its runs, timed or not, include those on the perfect crystal, and the semilocal search for the defect's structures."]}}